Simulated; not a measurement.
{"title": "On fluorinated monoclinic ZrO₂(-111), with 18.0 F per nm², one Zr atom takes 1 C₂H₅ in exchange for the surface's halide", "sort": "ligand exchange", "process": "A model of a step in thermal atomic layer etching. Materials and reagents are varied systematically, so this pair needn't be a known or workable etch.", "surface": "fluorinated monoclinic ZrO₂(-111), with 18.0 F per nm². The reacting atom is one of the top Zr atoms, chosen for its bonds to F. As prepared it has 5 F and 3 O as neighbours, of which 1 F is terminal. But the starting surface here is a rebuilt form that a search found, 0.85 eV below the prepared one in r²SCAN+rVV10, in which the Zr atom has already come out onto the surface, 6.4 Å from its site, and has 6 F as neighbours. An O and an F have also traded sites 8 Å from that atom, which gives 0.2 eV of that gain.", "notation": "Each energy is that of its equation's right side less the left, so it's negative where energy is released. What isn't in square brackets is a gas.", "series": [{"series": "On fluorides and fluorinated surfaces, a metal atom takes 1 C₂H₅ in exchange for the surface's halide", "what_changes": "the surface", "here": "fluorinated monoclinic ZrO₂(-111), with 18.0 F per nm²"}, {"series": "On fluorinated monoclinic ZrO₂(-111), with 18.0 F per nm², one Zr atom takes 1 of an anionic ligand in exchange for the surface's halide", "what_changes": "the ligand", "here": "C₂H₅"}, {"series": "On fluorinated monoclinic ZrO₂(-111), with 18.0 F per nm², one Zr atom takes one C₂H₅ after another", "what_changes": "their number", "here": 1}], "method": {"slab": "The slab was cut from the bulk crystal, with 3 trilayers, of which the lowest is held. Some of the top layer's O were each exchanged for two F, at places that were sought with the learned potential PET-MAD and ranked in r²SCAN+rVV10. That layer is an oxyfluoride, with about a quarter of the F below the surface. Its back has the same ending, which is held too. For this record DFT relaxed all but the 48 held atoms of the slab's 132 (Zr₃₆O₄₈F₄₈), in a periodic cell of 11.97 by 12.18 Å at 114° (1.33 nm²) that is 30 Å high.", "dft": "Plane-wave PAW DFT in our DFT code, with a cutoff of 570 eV (around which the plane waves fade out), the Γ point alone, Gaussian smearing of 0.02 eV and a dipole correction. Each gas is one molecule in a box, at the same cutoff. Structures were converged on r²SCAN+rVV10's own forces, to 0.03 eV/Å unless a doubt says otherwise, by our optimiser, in which a learned potential only chooses the next point. Each energy is then a single point with a search for lower electronic states, magnetic ones included. The values in HSE06-D3(BJ), rev-vdW-DF2, RPBE and ωB97M-V are such single points on r²SCAN+rVV10's structures, and not those methods' own minima or saddles. RPBE has no dispersion term, so can put a state that dispersion binds, as it does a large adsorbed molecule, far too high.", "search": "Each changed surface was searched with the potential PET-MAD-S 1.6, learned from r²SCAN without spin, with D3(BJ) added, in 432 to 768 relaxations from random starts, short hot dynamics, ligands placed anew and hops of anions. Only forms in which every ligand is whole and bonded to the reacting atom, and no other metal atom has moved by over 1.6 Å, were counted. Those counts include a deeper search, from new starts and with more moves of anions, for the starting surface, the surface with 1 C₂H₅ on its Zr atom and 1 F fewer and the surface without its Zr atom and 4 F. The prepared surface stays the start unless DFT puts another form over 0.1 eV lower. A further search began from a form of the state before that DFT had relaxed. The vacancy was also searched without the limit on moves, which found nothing over 0.1 eV below the given form. More starts were then made from these states' forms and their relatives' (with other ligands, or more or fewer, on this slab or a like one), and most were first relaxed and ranked with a second learned potential. Such a start led DFT to the given form of [the starting surface], [the surface with 1 C₂H₅ on its Zr atom and 1 F fewer] and [the surface without its Zr atom and 4 F]. This record's counts and times leave out that ranking, and the starts that weren't kept. Molecules' shapes and spins were searched with the learned potential OrbMol-v2. DFT relaxed the lowest one or few of each, and its own lowest is given. A lower form may exist."}, "known_errors": ["This sort missed our check against the temperatures at which chlorosilanes and TiCl₄ begin to etch fluoride powders, which tests only an order. Over 17 cases, the energy of an atom's whole removal from one flat face in r²SCAN+rVV10 put 28 of 38 like pairs (74%) in the measured order, where the mark was 75% and chance gives 50%. Those cases rest on seven slabs, and no other ligand or sort of surface was tested.", "A search with twice the effort and another seed led DFT to a form of one of the changed surfaces over 0.1 eV lower in 11 of 46 repeated cases (by up to 1.33 eV). Those repeats were made without any deeper search. On halides, slabs with 1.5 to 2.1 times the atoms changed 12 cases' energies by 0.076 eV on average (2.1% of their mean size), and by at most 0.22. VASP, on the same structures and where it found the same total moments, changed 26 cases' energies by 0.035 eV on average (1.3% of their mean size), and by at most 0.18. A finer k-mesh changed 24 cases' energies by 0.007 eV on average (0.2% of their mean size), and by at most 0.08.", "With two or more ligands on the atom, one search alone can miss a far lower form. ", "Molecules and crystals passed our check of the changes between like cases, against measured or tabulated enthalpies, which include the vibrations that these energies lack. r²SCAN+rVV10's mean errors, with their shares of the enthalpies' mean size, were 0.17 eV (5%) for 19 sublimations of halides, 0.10 eV (9%) for 13 gaseous dimers and adducts, 0.31 eV (33%) for 9 gas reactions that each exchange two to four F for Cl (half of it from InF₃ alone) and 0.33 eV (35%) for 4 reactions that form gaseous acetylacetonates. In the first two groups its values mostly lie above the enthalpies. On r²SCAN+rVV10's structures the four shares were 4, 8, 50 and 52% in HSE06-D3(BJ); 11, 10, 39 and 46% in rev-vdW-DF2; 43, 42, 41 and 53% in RPBE; 4, 5, 35 and 24% in ωB97M-V.", "Energies are electronic ones, extrapolated to no smearing, with no zero-point, thermal or entropy terms and no spin–orbit coupling. They hold for this slab and coverage, and the slab's size wasn't varied for this case.", "These are differences between minima. No barrier was calculated, nor any decomposition of the ligands, and each gas is the one written molecule, though some would condense or form larger ones."], "doubts": ["Some of these results are doubtful; see the notes after them."], "values": [{"quantity": "energy to take up the last ligand from its acid", "definition": "[the starting surface] + C₂H₆ → [the surface with 1 C₂H₅ on its Zr atom and 1 F fewer] + HF", "eV": {"r²SCAN+rVV10": 2.19, "HSE06-D3(BJ)": 2.13, "rev-vdW-DF2": 2.35, "RPBE": 3.32, "ωB97M-V": 2.12}, "agreement": "The 4 methods with dispersion agree on the sign, and span 0.23 eV, or 11% of r²SCAN+rVV10's value. RPBE, without dispersion, has the same sign as r²SCAN+rVV10."}, {"quantity": "energy for the atom to leave with its ligands", "definition": "[the surface with 1 C₂H₅ on its Zr atom and 1 F fewer] → [the surface without its Zr atom and 4 F] + ZrF₃(C₂H₅)", "eV": {"r²SCAN+rVV10": 2.91, "HSE06-D3(BJ)": 2.66, "rev-vdW-DF2": 2.12, "RPBE": -0.01, "ωB97M-V": 2.99}, "agreement": "The 4 methods with dispersion agree on the sign, and span 0.87 eV, or 30% of r²SCAN+rVV10's value."}, {"quantity": "energy for the atom to leave as its plain halide", "definition": "[the starting surface] → [the surface without its Zr atom and 4 F] + ZrF₄", "eV": {"r²SCAN+rVV10": 2.66, "HSE06-D3(BJ)": 2.46, "rev-vdW-DF2": 2.09, "RPBE": 0.89, "ωB97M-V": 2.71}, "agreement": "The 4 methods with dispersion agree on the sign, and span 0.62 eV, or 23% of r²SCAN+rVV10's value. RPBE, without dispersion, has the same sign as r²SCAN+rVV10."}, {"quantity": "energy of the whole removal from this site", "definition": "[the starting surface] + C₂H₆ → [the surface without its Zr atom and 4 F] + ZrF₃(C₂H₅) + HF", "eV": {"r²SCAN+rVV10": 5.09, "HSE06-D3(BJ)": 4.79, "rev-vdW-DF2": 4.48, "RPBE": 3.31, "ωB97M-V": 5.12}, "agreement": "The 4 methods with dispersion agree on the sign, and span 0.64 eV, or 13% of r²SCAN+rVV10's value. RPBE, without dispersion, has the same sign as r²SCAN+rVV10."}, {"quantity": "energy to take up the last ligand from another reagent", "definition": "[the starting surface] + Zn(C₂H₅)₂ → [the surface with 1 C₂H₅ on its Zr atom and 1 F fewer] + ZnF(C₂H₅)", "eV": {"r²SCAN+rVV10": 0.87, "HSE06-D3(BJ)": 0.91, "rev-vdW-DF2": 1.09, "RPBE": 2.04, "ωB97M-V": 0.86}, "agreement": "The 4 methods with dispersion agree on the sign, and span 0.23 eV, or 26% of r²SCAN+rVV10's value. RPBE, without dispersion, has the same sign as r²SCAN+rVV10."}, {"quantity": "energy of the whole removal from this site by that reagent", "definition": "[the starting surface] + Zn(C₂H₅)₂ → [the surface without its Zr atom and 4 F] + ZrF₃(C₂H₅) + ZnF(C₂H₅)", "eV": {"r²SCAN+rVV10": 3.78, "HSE06-D3(BJ)": 3.57, "rev-vdW-DF2": 3.21, "RPBE": 2.03, "ωB97M-V": 3.85}, "agreement": "The 4 methods with dispersion agree on the sign, and span 0.64 eV, or 17% of r²SCAN+rVV10's value. RPBE, without dispersion, has the same sign as r²SCAN+rVV10."}], "notes": ["In the search for the surface with 1 C₂H₅ on its Zr atom and 1 F fewer, the learned potential met a form 0.47 eV below the given one, in which a ligand broke up or bonded to another atom than a metal's, and which DFT didn't calculate. That potential is unreliable where electrons pass to such a metal: it put a hydride on ZrF₄ 2.2 eV lower with its H moved to an F, which in r²SCAN+rVV10 is 2.7 eV higher.", "With 1 C₂H₅, 1 of the surface's own O has changed site. That state's energy includes this, on which the methods can differ much.", "With 1 C₂H₅, the Zr atom has moved 6.5 Å from its place in the rebuilt surface."], "states": {"about": "All of these are r²SCAN+rVV10's, unless a key names another method. An atom's number is its place in the cell, and a bonded neighbour is any atom within about 1.3 times the sum of the covalent radii. A slab's gap and edges are those of the whole thin slab at its k-points, surface states and underside included, so they aren't the material's own. Where a molecule has no bound empty level, its LUMO is a state of its box. The dipole is the whole cell's, and is positive where its positive end is on top. Numbers differ from state to state. Positions are those of the reacting atom, its ligands and their bonded neighbours, or of the atoms around a vacancy, with the vacuum along +z.", "each": [{"state": "the starting surface", "formula": "Zr₃₆O₄₈F₄₈", "other_starts_relaxed_by_dft_lie_higher_by_eV": [0.19, 0.33, 0.33, 0.37, 0.37, 0.43, 0.43, 0.85], "bonded_neighbours_Å": {"Zr112": "F128 1.89, F131 1.89, F95 1.90, F124 2.22, F130 2.22, F127 2.24"}, "bonds_that_tie_it_to_the_surface_Å": {"Zr112": [2.22, 2.22, 2.24]}, "bader_charges_e": {"Zr112": 2.82}, "gap_eV": {"r²SCAN+rVV10": 4.6, "HSE06-D3(BJ)": 5.74}, "band_edges_from_the_vacuum_eV": {"r²SCAN+rVV10": {"highest_filled": -9.79, "lowest_empty": -5.18}, "HSE06-D3(BJ)": {"highest_filled": -10.65, "lowest_empty": -4.91}}, "dipole_e_Å": -0.2, "positions_Å": "F95 0.27 -3.77 18.82; Zr112 -0.48 -2.16 18.16; F124 -1.20 -0.70 16.65; F127 0.88 -2.41 16.40; F128 -1.99 -1.82 19.26; F130 -1.85 -3.40 16.92; F131 0.73 -0.84 18.77"}, {"state": "the surface with 1 C₂H₅ on its Zr atom and 1 F fewer", "formula": "Zr₃₆C₂H₅O₄₈F₄₇", "other_starts_relaxed_by_dft_lie_higher_by_eV": [0.26, 0.46, 0.46, 0.51, 0.82, 0.99, 1.0, 1.0, 1.02], "bonded_neighbours_Å": {"Zr112": "F101 1.89, F128 2.15, F131 2.17, F125 2.20, F121 2.22, C132 2.18, C133 2.62, H138 2.24"}, "bonds_that_tie_it_to_the_surface_Å": {"Zr112": [2.15, 2.17, 2.2, 2.22]}, "ligands'_bonds_to_metal_atoms_Å": ["C₂H₅: C132–Zr112 2.18, C133–Zr112 2.62"], "rise_from_its_starting_place_Å": -0.6, "bader_charges_e": {"Zr112": 2.58, "C132": -0.37, "sum over the ligands": -0.34}, "gap_eV": {"r²SCAN+rVV10": 2.18, "HSE06-D3(BJ)": 3.06}, "band_edges_from_the_vacuum_eV": {"r²SCAN+rVV10": {"highest_filled": -6.72, "lowest_empty": -4.54}, "HSE06-D3(BJ)": {"highest_filled": -7.34, "lowest_empty": -4.28}}, "dipole_e_Å": 0.23, "positions_Å": "F101 -5.11 0.44 18.85; Zr112 -5.61 1.72 17.55; F121 -4.33 3.08 16.36; F125 -6.98 3.21 16.70; F128 -4.19 0.72 16.29; F131 -7.29 0.44 17.05; C132 -5.49 3.24 19.11; C133 -6.83 2.77 19.62; H134 -4.67 3.09 19.81; H135 -5.50 4.26 18.72; H136 -6.77 2.30 20.60; H137 -7.59 3.55 19.62; H138 -7.31 1.96 18.99"}, {"state": "C₂H₆", "formula": "C₂H₆", "bonded_neighbours_Å": {"H1": "C2 1.09"}, "bader_charges_e": {"H1": -0.02, "C2": 0.06}}, {"state": "HF", "formula": "HF", "bonded_neighbours_Å": {"H1": "F2 0.92"}, "bader_charges_e": {"H1": 0.72, "F2": -0.72}}, {"state": "the surface without its Zr atom and 4 F", "formula": "Zr₃₅O₄₈F₄₄", "other_starts_relaxed_by_dft_lie_higher_by_eV": [0.06, 0.09, 0.1, 0.12, 0.15, 1.17, 1.21, 1.3, 1.33, 1.37], "bonded_neighbours_Å": {"F123": "Zr105 1.89", "F126": "Zr111 1.89", "F121": "Zr102 1.89", "Zr105": "F123 1.89, F99 2.23, O92 2.12, O109 2.15, O89 2.19, O86 2.23, O79 2.25", "F124": "Zr106 1.90", "Zr112": "F127 1.88, F117 2.12, F100 2.24, F114 2.41, O85 2.06, O109 2.15, O89 2.16", "Zr106": "F124 1.90, F119 2.19, O88 2.11, O108 2.13, O85 2.16, O91 2.25, O80 2.30"}, "gap_eV": {"r²SCAN+rVV10": 4.55, "HSE06-D3(BJ)": 5.69}, "dipole_e_Å": 0.01, "positions_Å": "Zr105 8.45 9.46 14.56; Zr106 14.61 13.20 14.60; Zr112 11.37 10.92 15.24; F121 5.50 10.90 16.69; F123 8.24 9.57 16.44; F124 14.81 12.93 16.47; F126 4.81 7.33 17.01"}, {"state": "ZrF₃(C₂H₅)", "formula": "ZrC₂H₅F₃", "bonded_neighbours_Å": {"Zr1": "F4 1.90, F3 1.91, F2 1.91, C5 2.20"}, "bader_charges_e": {"Zr1": 2.58, "F2": -0.7, "F3": -0.7, "F4": -0.7, "C5": -0.46}, "homo_lumo_gap_eV": {"r²SCAN+rVV10": 4.71, "HSE06-D3(BJ)": 5.72}, "positions_Å": "Zr1 10.02 7.77 8.20; F2 10.45 9.50 8.87; F3 10.15 7.63 6.30; F4 10.96 6.38 9.10; C5 7.87 7.53 8.62; C6 7.15 8.66 7.88; H7 7.69 7.58 9.70; H8 7.52 6.54 8.29; H9 7.32 8.60 6.80; H10 7.49 9.64 8.21; H11 6.07 8.63 8.03"}, {"state": "ZrF₄", "formula": "ZrF₄", "bonded_neighbours_Å": {"Zr1": "F5 1.90, F3 1.90, F2 1.90, F4 1.90"}, "bader_charges_e": {"Zr1": 2.75, "F5": -0.69}}, {"state": "Zn(C₂H₅)₂", "formula": "ZnC₄H₁₀", "bonded_neighbours_Å": {"Zn1": "C2 1.93, C9 1.93"}, "bader_charges_e": {"Zn1": 0.78, "C9": -0.31}}, {"state": "ZnF(C₂H₅)", "formula": "ZnC₂H₅F", "bonded_neighbours_Å": {"Zn1": "F2 1.74, C3 1.90"}, "bader_charges_e": {"Zn1": 0.99, "F2": -0.72, "C3": -0.27}}]}, "notes_on_the_results": {"doubts": ["In the surface with 1 C₂H₅ on its Zr atom and 1 F fewer, 4 atoms that lay over 6 Å from the site have moved by over 0.9 Å, so its energy includes a wider rearrangement, and may depend on the cell."]}, "run_times": ["r²SCAN+rVV10 relaxation in our DFT code, with the learned potential PET-MAD choosing the steps, 40 runs (127 to 138 atoms): 41 to 286 s each on 16 vCPUs (AMD EPYC, AMD EPYC 9755, Intel Xeon).", "r²SCAN+rVV10 single point in our DFT code, with a search for lower electronic states, 40 runs (127 to 138 atoms): 79 to 393 s each on 16 vCPUs (AMD EPYC, AMD EPYC 9755, Intel Xeon).", "search for low forms with the learned potential PET-MAD and D3(BJ), 9 runs (127 to 138 atoms): 1,293 to 5,855 s each on 16 vCPUs (AMD EPYC, Intel Xeon).", "search for low forms with the learned potential PET-MAD and D3(BJ), 2 runs (132 atoms): 2,909 to 4,368 s each on 32 vCPUs (AMD EPYC, Intel Xeon).", "rev-vdW-DF2 single point in our DFT code, with a search for lower electronic states, 4 runs (127 to 138 atoms): 92 to 247 s each on 16 vCPUs (AMD EPYC 9755).", "RPBE single point in our DFT code, with a search for lower electronic states, 4 runs (127 to 138 atoms): 79 to 165 s each on 16 vCPUs (AMD EPYC 9755).", "HSE06-D3(BJ) single point in our DFT code, with a search for lower electronic states, 4 runs (127 to 138 atoms): 18 to 24 s each on one H100.", "ωB97M-V single point in our DFT code, with a search for lower electronic states, 4 runs (127 to 138 atoms): 46 to 61 s each on one H100.", "search for a molecule's low forms with the learned potential OrbMol-v2, 6 runs (2 to 15 atoms): 11 to 43 s each on 8 vCPUs (AMD EPYC, Intel Xeon).", "r²SCAN+rVV10 relaxation of a molecule in our DFT code, with the learned potential OrbMol-v2 choosing the steps, 6 runs (2 to 15 atoms): 12 to 21 s each on 16 vCPUs (AMD EPYC).", "r²SCAN+rVV10 single point of a molecule in our DFT code, with a search for lower electronic states, 6 runs (2 to 15 atoms): 32 to 54 s each on 8 vCPUs (AMD EPYC).", "rev-vdW-DF2 single point of a molecule in our DFT code, with a search for lower electronic states, 6 runs (2 to 15 atoms): 18 to 36 s each on 8 vCPUs (AMD EPYC).", "RPBE single point of a molecule in our DFT code, with a search for lower electronic states, 6 runs (2 to 15 atoms): 9 to 18 s each on 8 vCPUs (AMD EPYC).", "HSE06-D3(BJ) single point of a molecule in our DFT code, with a search for lower electronic states, 2 runs (2 to 8 atoms): 19 to 24 s each on 8 vCPUs (AMD EPYC).", "ωB97M-V single point of a molecule in our DFT code, with a search for lower electronic states, 2 runs (2 to 8 atoms): 65 to 66 s each on 8 vCPUs (AMD EPYC).", "HSE06-D3(BJ) single point of a molecule in our DFT code, with a search for lower electronic states, 4 runs (5 to 15 atoms): 10 to 13 s each on one H200.", "ωB97M-V single point of a molecule in our DFT code, with a search for lower electronic states, 4 runs (5 to 15 atoms): 14 to 20 s each on one H200."]}